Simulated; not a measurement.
{"formula": "C22H18CdN8O8", "space_group": "P-1", "property": "Bader charges", "method": {"name": "r²SCAN+rVV10, with Bader's analysis of the density", "program": "our DFT code", "known_error": "In our tests on over 100 crystals, our DFT code's and VASP's mean charges of an element differed by 0.01 e in the median, and by about 0.3 e at most, in perchlorates, where our DFT code's match a calculation with all the electrons."}, "notes": ["Sites are numbered by element in the order of the structure's list, and are given only where an element's atoms differ by 0.05 e or more.", "A Bader charge is not an oxidation state: in a salt it's usually smaller, and in an alloy it also counts how the atoms share the space.", "Our own script averages the atoms' charges, and gives any maximum of the density on a bond between two like atoms of a non-metal or metalloid to those atoms.", "The remaining notes are on the crystal's structure and ground state.", "The gap in r²SCAN+rVV10 is typically 20 to 30% too narrow, by our tests."], "caution": "The crystal's structure or ground state is in some doubt; see the notes after the results.", "structure": {"cell": {"a": 7.555, "b": 7.877, "c": 9.797, "alpha": 91.28, "beta": 95.74, "gamma": 109.3}, "sites": [["Cd", "1a", 0, 0, 0], ["C", "2i", 0.0184, 0.3409, 0.2117], ["C", "2i", 0.081, 0.4586, 0.3275], ["C", "2i", 0.1173, 0.1247, 0.3197], ["C", "2i", 0.1692, 0.4073, 0.4417], ["C", "2i", 0.1866, 0.2359, 0.4398], ["C", "2i", 0.2983, 0.8239, 0.1276], ["C", "2i", 0.3102, 0.0315, 0.5777], ["C", "2i", 0.4312, 0.8093, 0.2303], ["C", "2i", 0.4284, 0.1329, 0.1385], ["C", "2i", 0.4371, 0.8697, 0.7556], ["C", "2i", 0.4368, 0.0338, 0.7062], ["O", "2i", 0.1376, 0.2186, 0.8454], ["O", "2i", 0.2667, 0.4571, 0.9849], ["O", "2i", 0.2504, 0.8971, 0.4984], ["O", "2i", 0.3368, 0.4578, 0.7754], ["N", "2i", 0.0387, 0.1787, 0.2079], ["N", "2i", 0.2485, 0.3801, 0.8705], ["N", "2i", 0.2772, 0.1892, 0.5562], ["N", "2i", 0.2937, 0.982, 0.0832], ["H", "2i", 0.0484, 0.6224, 0.8806], ["H", "2i", 0.0645, 0.5902, 0.3279], ["H", "2i", 0.1265, -0.009, 0.314], ["H", "2i", 0.1884, 0.7041, 0.0818], ["H", "2i", 0.2238, 0.4983, 0.5323], ["H", "2i", 0.3092, 0.2815, 0.6382], ["H", "2i", 0.3374, 0.7446, 0.7093], ["H", "2i", 0.4225, 0.6769, 0.2628], ["H", "2i", 0.4238, 0.2598, 0.1007]], "relaxed_in": "r²SCAN+rVV10", "starting_structure": "a measured one from the Crystallography Open Database"}, "values": {"mean_charges_e": {"Cd": 1.33, "C": 0.37, "O": -0.74, "N": -0.78, "H": 0.15}, "charges_of_unlike_sites_e": {"C1": 0.55, "C2": -0.02, "C3": 0.57, "C4": -0.02, "C5": 0.43, "C6": 0.55, "C7": 1.54, "C8": 0.0, "C9": 0.52, "C10": 0.0, "C11": -0.02, "O1": -0.62, "O2": -0.54, "O3": -1.21, "O4": -0.58, "N1": -1.33, "N2": 0.88, "N3": -1.35, "N4": -1.34, "H1": 0.07, "H2": 0.09, "H3": 0.14, "H4": 0.08, "H5": 0.09, "H6": 0.5, "H7": 0.11, "H8": 0.1, "H9": 0.12}, "mean_basin_volumes_Å3": {"Cd": 15.3, "C": 9.5, "O": 15.9, "N": 11.7, "H": 5.2}}, "ground_state": {"method": "r²SCAN+rVV10", "program": "our DFT code", "energy_above_hull_meV_per_atom": 347, "magnetic_order": "none"}, "notes_on_the_results": {"notes": ["The remaining notes are on the crystal's structure and ground state.", "The crystal's relaxation moved far from the starting structure.", "Its volume ends 6% smaller than in the measured structure from which it began. The calculation leaves out thermal and zero-point expansion."]}, "run_times": {"this_property": ["Our DFT code, r²SCAN+rVV10 single point with Bader charges (57 atoms, 80 k-points): 52 s on 16 vCPUs (AMD EPYC)."]}}